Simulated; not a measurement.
{"formula": "Ba2SrO3", "space_group": "P-3m1", "property": "large polarons", "method": {"name": "r²SCAN, by Fröhlich's model and Feynman's solution of it, from the band masses, the Born charges and the vibrations at Γ", "program": "dft", "known_error": "In our tests on six simple semiconductors and halides, the electrons' coupling lay within 20% of the value that follows from measurements in five (listed by Devreese, arXiv:cond-mat/0004497) and was half of it in CuCl (whose measured phonon we took from memory), and holes, edges of d or f bands and compounds of Pb, Bi or Po weren't tested."}, "notes": ["Masses are in electron masses, at the polar phonons' energy from each band edge, and α is the Fröhlich coupling. The model leaves out short-range forces, which can trap a carrier whatever its α.", "The remaining notes are on the crystal's structure and ground state.", "The gap in r²SCAN is typically 20 to 30% too narrow, by our tests."], "structure": {"cell": {"a": 3.822, "c": 9.419}, "sites": [["Ba", "2d", "1/3", "2/3", 0.3265], ["Sr", "1a", 0, 0, 0], ["O", "1b", 0, 0, 0.5], ["O", "2d", "1/3", "2/3", 0.8467]], "relaxed_in": "r²SCAN", "starting_structure": "a calculated one from the Open Quantum Materials Database"}, "values": {"electron_frohlich_coupling": 2.86, "electron_polaron_binding_meV": 155, "electron_polaron_mass_m_e": 1.0, "hole_frohlich_coupling": 6.08, "hole_polaron_binding_meV": null, "hole_polaron_mass_m_e": null, "mean_longitudinal_polar_phonon_meV": 52}, "ground_state": {"method": "r²SCAN", "program": "dft", "energy_above_hull_meV_per_atom": 21, "magnetic_order": "none"}, "notes_on_the_results": {"notes": ["ε∞ is 3.79 and ε₀ is 35.7, and 1/ε∞ − 1/ε₀, as a mean over directions, is 0.236. The longitudinal polar modes that screen most lie at about 53 meV.", "Electrons, at M: the conductivity mass is 0.53, and α uses ⟨√m⟩² = 0.56. Summed over the polar modes, α is 2.86, and with a mean phonon of 52 meV the length √(ħ/2mω) is 11.4 Å. The polaron is bound by 155 meV, and its mass is 1.0. By direction and band, the masses run from about 0.39 to 1.2 or more, so one mass stands for them only roughly.", "Holes, at M: the conductivity mass is 2.1, and α uses ⟨√m⟩² = 2.5. Summed over the polar modes, α is 6.08, and with a mean phonon of 52 meV the length √(ħ/2mω) is 5.4 Å. The polaron is bound by 355 meV, and its mass is 27. With the band's anisotropy, the coupling adds to the polaron's mass, to first order, as α = 8.62 would in a round band. By direction and band, the masses run from about 0.70 to 8.0 or more, so one mass stands for them only roughly. The polaron's binding and mass count as no value, since so strongly coupled a carrier may well trap itself and hop, which a large polaron's model doesn't describe.", "Each band within 0.12 eV of an edge is calculated out to 0.4 Å⁻¹ from it, and interpolated smoothly between the calculated directions. The conductivity mass is from the carriers' mean squared speed in those bands, by Boltzmann's weights. Their kT is set to two fifths of the phonons' energy, so that a parabolic band's current would be carried at that energy.", "For the coupling and the range of masses, a band is taken as a parabola in each direction, which understates α and the polaron's mass where it flattens further out. Where it doesn't reach the phonons' energy, the parabola is fitted where it comes nearest to that, and is rough. In the coupling, a split-off band counts by its Boltzmann factor at 300 K, or is left out if it's over 0.04 eV away and flat in some direction. A polaron's mass is the conductivity mass times the factor that Feynman's whole solution gives for the ellipsoid that best fits its band."]}, "run_times": {"this_property": ["r²SCAN DFPT Γ-point phonons, permittivity and Born charges with their ground state (6 atoms, 144 k-points, further k-points of its own for the field's response): 15 s on 16 vCPUs (AMD EPYC).", "r²SCAN single point with band energies, 2 runs (6 atoms, 72 k-points): 6 s (bands at 4 k-points) and 13 s (bands at 98 k-points) on 4 vCPUs (AMD EPYC).", "Together these used 5.3 vCPU-minutes."]}}